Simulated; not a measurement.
{"formula": "BaLaAuSe3", "space_group": "P2_1/m", "property": "band gap", "method": {"name": "HSE06, without phonons or spin–orbit coupling, but for the values that name the coupling", "program": "dft", "known_error": "In our tests on 150 semiconductors to which it gave 1 to 4 eV, HSE06 missed the measured gap by 0.3 eV on average, and was up to about 1 eV too narrow in ionic ones."}, "notes": ["The change that spin–orbit coupling makes to the gap is from HSE06 made self-consistent with it.", "Coordinates of k are in the reciprocal axes of the conventional cell."], "caution": "The crystal's structure or ground state is in some doubt; see the notes after the results.", "structure": {"cell": {"a": 8.909, "b": 4.311, "c": 9.506, "beta": 103.89}, "sites": [["Ba", "2e", 0.1907, 0.25, 0.2395], ["La", "2e", 0.6766, 0.25, 0.1694], ["Au", "2e", 0.0975, 0.25, 0.5863], ["Se", "2e", 0.0977, 0.25, 0.8658], ["Se", "2e", 0.5629, 0.25, 0.8409], ["Se", "2e", 0.7598, 0.25, 0.4899]], "relaxed_in": "r²SCAN+rVV10", "starting_structure": "a calculated one from the Open Quantum Materials Database"}, "values": {"band_gap_eV": 1.42, "gap_type": "indirect, but nearly direct", "valence_top_at": "Γ", "conduction_bottom_at": "zone-boundary point k = (0, 0, 0.5)", "least_direct_gap_eV": 1.44, "least_direct_gap_at": "zone-boundary point k = (0, 0, 0.5)", "band_gap_with_spin_orbit_eV": 1.37, "gap_type_with_spin_orbit": "indirect", "least_direct_gap_with_spin_orbit_eV": 1.41}, "ground_state": {"method": "r²SCAN+rVV10", "program": "dft", "energy_above_hull_meV_per_atom": 53, "band_gap_eV": 0.98, "band_gap_with_spin_orbit_eV": 0.94, "magnetic_order": "none"}, "notes_on_the_results": {"notes": ["The remaining notes are on the crystal's structure and ground state.", "The crystal's relaxation moved far from the starting structure.", "Another structure of this formula, one built by analogy with a form of BaGdAuSe₃, in space group Cmcm, lies 44 meV per atom below the crystal."]}, "run_times": {"this_property": ["HSE06 single point with band energies, 2 runs (12 atoms): 19 s (12 k-points, bands at 1 k-point) and 60 s (48 k-points, bands at 2 k-points) on 16 vCPUs (Intel Xeon).", "HSE06+SOC single point with band energies (12 atoms, 12 k-points, bands at 1 k-point): 1.9 min on 32 vCPUs (Intel Xeon).", "Together these used 82 vCPU-minutes."]}}